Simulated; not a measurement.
{"series": "Guests put into the same voids of amorphous Ru₄₆W₂₈N₂₆, in which only the guest changes", "guest": "Be", "host": "amorphous Ru₄₆W₂₈N₂₆", "what": "One extra Be atom, put in turn into each cell's roomiest void and the roomiest that lies 4.5 Å or more from that, and the lowest way that was found out of the place in which it comes to rest. That can be the site of a host atom, which it has pushed away. These are single hops, often uphill or with neighbours moving too, and not a path across the film.", "method": "Plane-wave PAW DFT in our DFT code, in neutral cells at the host's own lattice, with a Gaussian smearing of 0.1 eV and no vibrational terms. r²SCAN relaxed the atoms to about 0.025 eV/Å, and ran climbing-image elastic bands to 0.06, at the one k-point (¼, ¼, ¼) and without the program's default test that a top has only one unstable direction. Its energies are single points with a search for lower electronic states, on a shifted 2×2×2 mesh, with a smooth cutoff centred on 510 eV, and are extrapolated to no smearing. PBEsol and RPBE have the same structures, scaled to the host's volume in that functional, with no relaxation or search of their own, so a very low barrier can come out negative. They start from r²SCAN's state, or for a foreign guest from V to Ni afresh, with a moment on it.", "search": "The learned potential PET-MAD-S 1.6 let the guest fall, up to six times, to any lower state that it found within 2 Å or behind a barrier under 0.3 eV. It then pulled it in up to 16 directions until it rested in a well 2 Å or more away, and relaxed up to six of those paths. r²SCAN ran up to four of the lowest. From r²SCAN's start, another learned potential then made bands to up to 32 points around the guest, and r²SCAN ran up to three of the lowest. Where r²SCAN met a lower start, both searches proposed again from there, for up to six rounds in all. r²SCAN's lowest band from the last start that moves the guest 1.8 Å or more is given, with any that ends in a well preferred.", "definitions": "The solution energy is the cell's with the guest, less the host's and that of an atom of the guest's element. Where the host relaxed to a lower state once the guest was taken out, that state is the reference (host_settled_by_eV). The barrier is the path's top over its start, and the top over the element is the sum of those two. Any settling of the glass along the path counts in its top and end. Where the guest's resting place includes the chief moves of a still lower state, which the same cell reached once a guest was taken out in another run, that one is the reference (host_settled_in_another_run_by_eV). An element's reference is its crystal, relaxed in each functional: hexagonal close-packed Be. A rate is (kT/h) exp(−barrier/kT), with that prefactor assumed, for a guest that is already at the start. It ignores the hop back, and so is no rate of diffusion. Neighbours lie within 0.45 Å of the sum of the two covalent radii. Charges and volumes are Bader's, and are null where the program warned of unstable basins at or beside the guest, and for Be, whose charges proved erratic. Moments are Hirshfeld's, and in a host that is otherwise no magnet a small one on the cell alone may be an artefact. atoms_near lists those within 3.6 Å of the guest, by their x, y and z from it in Å. band is at the one k-point, and gives each image's distance of the guest from its start in Å, and its energy in eV. Of the other bands, an unfinished one was usually stopped as too high, so its top is no saddle, and one to no well ends under 0.05 eV below its top. band's_warnings are the program's own codes. estimated_change_at_a_relaxed_volume_eV comes from the pressures and the bulk modulus, and isn't included in any value.", "lab_check": "This missed its check. It rests on three loose measurements of Cu's activation energy, with a mark of 25% on average. The last probably includes the energy of solution, and our mean top over the element is 58% under it. We found no value that we could use for amorphous Ta–N, Ta–Si–N, Ti–Si–N, W–N or a carbide. In 32 scored cases in metallic glasses the same barrier was on average 53% off, and too low in all. So these single hops' barriers and rates shouldn't be taken for those of long-range diffusion. No solution energy was checked.", "known_errors": "Sites differ, so in nitrides and carbides a case's mean solution energy has a standard error of about 0.24 eV (34% of its typical size), and its mean barrier one of 0.23 eV (18%). In other hosts those are 0.16 eV (26%) and 0.18 eV (16%). A missed path leaves a barrier too high, and a missed site leaves a solution energy too high and usually its barrier too low. A settling of the glass that no run exposed counts as binding, and leaves a solution energy too low. The later rounds of the search lowered the first round's top by over 0.1 eV in 161 of 791 voids. In 5% of hops the motion across the top is chiefly the host's, so the barrier of the guest's own step may differ. In 15 cases, a search twice as hard from another seed moved 90 solution energies by a mean of 0.24 eV (31% of their mean size): 22 down and 14 up by over 0.1 eV, and at worst by 2.0. It moved 88 barriers by a mean of 0.29 eV (22% of their mean size): 22 down and 24 up by over 0.1 eV, and at worst by 2.5. It moved those 15 cases' mean barriers by a mean of 0.16 eV (12% of their mean size). Going from the one k-point to the mesh moved 1309 barriers of voids and vacancies by a mean of 0.05 eV (5% of their mean size), and a 3×3×3 mesh then moved 16 voids' barriers by a mean of 0.02 eV (1% of their mean size). VASP's r²SCAN, on the same structures, differed from 23 barriers by a mean of 0.005 eV (0.5% of their mean size). The test of a top's order left 13 voids' barriers unchanged, 12 of them in metallic glasses. Three more, in trial cells of nitrides, gave no comparison, as the repeat found a lower start. No larger cell was tried.", "the_host": {"cells": "3 periodic cells with no surface, chosen from four or five for a low energy and no strong Bragg peak, though so small a cell can be partly ordered or demixed. Learned potentials quenched them from the melt (NEP89, under 1 GPa, at about 9 and 30 K/ps; PET-MAD-S 1.6 at about 200 K/ps), with springs to keep hot anions from pairing. The learned PET-MAD-S 1.6 annealed each briefly and kept whichever of 400 or more local disturbances, swaps of unlike atoms among them, lowered it, and r²SCAN relaxed it to about zero stress. Such a glass can still settle further, and a deposited film can be more porous, less pure or crystalline.", "atoms_in_a_cell": {"N": 28, "Ru": 50, "W": 30}, "in_r²SCAN_without_spin": {"density_g_cm3": 13.04, "one_cell's_rough_bulk_modulus_GPa": 260, "states_at_the_Fermi_level_per_eV_and_atom": 0.58, "mean_Bader_charges_e": {"N": -1.32, "Ru": -0.07, "W": 1.34}}}, "over_the_voids": {"solution_energy_eV": {"count": 6, "mean": {"r²SCAN": -0.69, "PBEsol": -0.79, "RPBE": -0.52}, "r²SCAN's_range": [-1.16, -0.5], "r²SCAN's_standard_error": 0.1, "methods'_agreement_beyond_0.05_eV": {"on_each_member's_sign": {"agree": 6, "disagree": 0}, "on_each_pair's_order": {"agree": 5, "disagree": 5, "too_close_to_tell": 5}}}, "barrier_eV": {"count": 6, "mean": {"r²SCAN": 0.97, "PBEsol": 0.97}, "r²SCAN's_range": [0.57, 1.42], "r²SCAN's_standard_error": 0.13, "methods'_agreement_beyond_0.05_eV": {"on_each_member's_sign": {"agree": 6, "disagree": 0}, "on_each_pair's_order": {"agree": 13, "disagree": 1, "too_close_to_tell": 1}}}, "top_over_the_element_eV": {"count": 6, "mean": {"r²SCAN": 0.28, "PBEsol": 0.18, "RPBE": 0.37}, "r²SCAN's_range": [-0.18, 0.93], "r²SCAN's_standard_error": 0.17, "methods'_agreement_beyond_0.05_eV": {"on_each_member's_sign": {"agree": 2, "disagree": 2, "too_close_to_tell": 2}, "on_each_pair's_order": {"agree": 13, "disagree": 1, "too_close_to_tell": 1}}}}, "voids": [{"cell": 1, "solution_energy_eV": {"r²SCAN": -0.61, "PBEsol": -0.63, "RPBE": -0.31}, "barrier_eV": {"r²SCAN": 0.57, "PBEsol": 0.53, "RPBE": 0.45}, "top_over_the_element_eV": {"r²SCAN": -0.04, "PBEsol": -0.1, "RPBE": 0.14}, "end_over_start_eV": {"r²SCAN": -0.26, "RPBE": -0.48}, "log10_of_the_hop's_rate_per_s": {"100 °C": {"r²SCAN": 5.2, "PBEsol": 5.7, "RPBE": 6.8, "spread": 1.6}, "400 °C": {"r²SCAN": 8.9, "PBEsol": 9.2, "RPBE": 9.8, "spread": 0.9}}, "in_r²SCAN": {"start's_distance_from_the_void_Å": 0.5, "at_the_start": {"neighbours": {"N": {"count": 4, "shortest_Å": 1.69, "mean_Å": 1.76}, "Ru": {"count": 1, "shortest_Å": 2.49, "mean_Å": 2.49}, "W": {"count": 3, "shortest_Å": 2.67, "mean_Å": 2.82}}, "charge_e": null, "moment_μB": 0.0, "atoms_near": "N -0.20 -1.54 -0.67; N 0.74 0.24 1.57; N 0.31 1.43 -1.02; N -1.79 0.15 0.14; Ru -1.14 1.14 1.90; W -1.70 1.56 -1.34; W 2.29 -1.05 1.41; W -2.23 -1.86 -0.14; W 1.00 0.78 -2.75; Ru 0.04 -3.05 0.69; W 0.55 3.09 0.18; W -0.51 -1.94 -2.53; N 1.96 -2.57 0.21; N -0.63 -0.08 -3.22; N 2.03 -0.91 -2.66; Ru 0.60 -0.60 3.49"}, "host_atoms_displaced_over_1_Å_at_the_start": {}, "rise_in_the_cell's_pressure_on_insertion_GPa": -0.42, "estimated_change_at_a_relaxed_volume_eV": {"solution_energy": 0.0, "barrier": 0.0}, "at_the_top": {"neighbours": {"N": {"count": 3, "shortest_Å": 1.68, "mean_Å": 1.8}, "Ru": {"count": 2, "shortest_Å": 2.33, "mean_Å": 2.36}, "W": {"count": 2, "shortest_Å": 2.63, "mean_Å": 2.68}}, "charge_e": null, "moment_μB": 0.0, "atoms_near": "N -1.41 0.78 -0.45; N 1.11 0.96 0.94; N -0.25 -1.28 -1.48; Ru 0.25 -2.31 0.19; Ru -0.75 1.93 1.19; W -2.23 -1.13 -0.83; W 2.59 -0.45 0.71; Ru 0.95 0.07 2.75; N 2.14 -1.90 -0.51; N 0.67 2.38 -1.88; W -1.28 2.20 -1.92; Ru -0.81 -1.78 2.63; Ru -2.24 0.32 2.70; W -3.32 1.23 0.17; W -0.63 -1.11 -3.33"}, "moving_most_across_the_top": "the guest", "at_the_end": {"neighbours": {"N": {"count": 1, "shortest_Å": 1.73, "mean_Å": 1.73}, "Ru": {"count": 6, "shortest_Å": 2.32, "mean_Å": 2.52}, "W": {"count": 2, "shortest_Å": 2.45, "mean_Å": 2.58}}, "charge_e": null, "moment_μB": 0.0}, "jump_Å": 2.45, "neighbours_left_behind": 5, "other_atoms_that_moved_over_1_Å": [], "band": [[0.0, 0.0], [0.3, 0.21], [0.7, 0.34], [1.0, 0.54], [1.6, 0.22], [2.1, 0.02], [2.5, -0.17]], "other_bands'_tops_eV": ["0.54", "0.56", "0.90 (unfinished)", "1.08 (unfinished)"], "moved_with_spin": false, "rise_in_the_cell's_pressure_from_start_to_top_GPa": 0.53}}, {"cell": 1, "solution_energy_eV": {"r²SCAN": -0.68, "PBEsol": -0.65, "RPBE": -0.5}, "barrier_eV": {"r²SCAN": 0.75, "PBEsol": 0.56, "RPBE": 0.86}, "top_over_the_element_eV": {"r²SCAN": 0.07, "PBEsol": -0.09, "RPBE": 0.36}, "end_over_start_eV": {"r²SCAN": 0.06, "PBEsol": -0.04, "RPBE": 0.09}, "log10_of_the_hop's_rate_per_s": {"100 °C": {"r²SCAN": 2.8, "PBEsol": 5.3, "RPBE": 1.3, "spread": 4.0}, "400 °C": {"r²SCAN": 7.5, "PBEsol": 8.9, "RPBE": 6.7, "spread": 2.2}}, "in_r²SCAN": {"start's_distance_from_the_void_Å": 0.9, "at_the_start": {"neighbours": {"N": {"count": 2, "shortest_Å": 1.65, "mean_Å": 1.65}, "Ru": {"count": 3, "shortest_Å": 2.36, "mean_Å": 2.59}, "W": {"count": 1, "shortest_Å": 3.03, "mean_Å": 3.03}}, "charge_e": null, "moment_μB": 0.0, "atoms_near": "N -0.97 -0.45 -1.26; N 1.07 -1.23 0.25; Ru 0.32 2.34 0.06; Ru 0.70 -0.15 -2.46; Ru -1.59 0.90 2.20; Ru -1.29 1.44 -2.16; N 0.23 0.75 2.83; N -2.83 0.83 0.67; W -2.85 -0.66 -0.78; W 2.97 -0.89 -0.07; Ru 1.20 -2.57 -1.56; W 0.91 -2.87 1.28; N 3.14 0.63 1.27; W -2.27 2.59 -0.17; N -2.77 -1.84 1.05; Ru -1.19 -2.06 -2.57; N 0.27 -2.01 2.86; W 1.88 1.61 2.54"}, "host_atoms_displaced_over_1_Å_at_the_start": {}, "rise_in_the_cell's_pressure_on_insertion_GPa": 0.45, "estimated_change_at_a_relaxed_volume_eV": {"solution_energy": 0.0, "barrier": -0.01}, "at_the_top": {"neighbours": {"N": {"count": 3, "shortest_Å": 1.67, "mean_Å": 1.78}, "Ru": {"count": 2, "shortest_Å": 2.71, "mean_Å": 2.73}, "W": {"count": 3, "shortest_Å": 2.66, "mean_Å": 2.76}}, "charge_e": null, "moment_μB": 0.0, "atoms_near": "N -0.31 0.61 -1.53; N 1.74 -0.18 -0.19; N -1.65 -0.66 0.70; N 0.28 -2.41 -0.22; W -2.28 0.53 -1.28; Ru 1.59 0.91 -2.00; W 1.69 -1.94 0.97; N -1.93 1.94 0.26; Ru -0.67 1.97 1.81; W -0.84 -1.12 2.51; N 1.13 -0.95 2.48; Ru -0.46 -0.81 -2.99; Ru 1.90 -1.65 -1.91; N 1.20 1.84 2.32; W -3.03 0.62 1.55; Ru -0.41 2.42 -2.56"}, "moving_most_across_the_top": "the guest", "at_the_end": {"neighbours": {"N": {"count": 3, "shortest_Å": 1.65, "mean_Å": 1.68}, "Ru": {"count": 2, "shortest_Å": 2.57, "mean_Å": 2.57}, "W": {"count": 4, "shortest_Å": 2.49, "mean_Å": 2.76}}, "charge_e": null, "moment_μB": 0.0}, "jump_Å": 2.61, "neighbours_left_behind": 4, "other_atoms_that_moved_over_1_Å": [], "band": [[0.0, 0.0], [0.4, 0.23], [0.5, 0.21], [0.6, 0.18], [0.8, 0.41], [1.5, 0.72], [2.2, 0.27], [2.6, 0.01]], "other_bands'_tops_eV": ["0.81", "0.89", "0.99 (unfinished)", "0.99 (unfinished)", "1.44 (unfinished)"], "moved_with_spin": false, "rise_in_the_cell's_pressure_from_start_to_top_GPa": -1.17}}, {"cell": 2, "solution_energy_eV": {"r²SCAN": -0.5, "PBEsol": -0.69, "RPBE": -0.44}, "barrier_eV": {"r²SCAN": 1.42, "PBEsol": 1.7, "RPBE": 1.34}, "top_over_the_element_eV": {"r²SCAN": 0.93, "PBEsol": 1.02, "RPBE": 0.91}, "end_over_start_eV": {"r²SCAN": 0.14, "PBEsol": 0.24, "RPBE": 0.18}, "log10_of_the_hop's_rate_per_s": {"100 °C": {"r²SCAN": -6.3, "PBEsol": -10.1, "RPBE": -5.3, "spread": 4.8}, "400 °C": {"r²SCAN": 2.5, "PBEsol": 0.4, "RPBE": 3.1, "spread": 2.7}}, "in_r²SCAN": {"start's_distance_from_the_void_Å": 0.3, "at_the_start": {"neighbours": {"Ru": {"count": 6, "shortest_Å": 2.21, "mean_Å": 2.44}, "W": {"count": 2, "shortest_Å": 2.47, "mean_Å": 2.52}}, "charge_e": null, "moment_μB": 0.0, "atoms_near": "Ru -0.82 -0.74 1.91; Ru 1.73 -0.93 -1.12; Ru 1.67 0.60 1.46; W -0.59 0.06 -2.40; Ru -0.62 -2.48 -0.21; W -0.37 2.05 1.49; Ru -2.54 0.08 -0.48; N -1.71 -1.37 -1.47; Ru 1.34 2.14 -1.09; N 1.30 0.59 -2.36; N -2.08 1.88 0.44; Ru 1.58 -2.07 1.43; Ru -1.43 2.50 -1.40; N 3.07 -1.43 0.31; N -1.20 -2.68 1.74"}, "host_atoms_displaced_over_1_Å_at_the_start": {}, "rise_in_the_cell's_pressure_on_insertion_GPa": 0.32, "estimated_change_at_a_relaxed_volume_eV": {"solution_energy": 0.0, "barrier": -0.05}, "at_the_top": {"neighbours": {"N": {"count": 1, "shortest_Å": 1.58, "mean_Å": 1.58}, "Ru": {"count": 4, "shortest_Å": 2.11, "mean_Å": 2.33}, "W": {"count": 2, "shortest_Å": 2.76, "mean_Å": 2.84}}, "charge_e": null, "moment_μB": 0.0, "atoms_near": "N -0.37 -0.47 -1.46; Ru 0.96 -0.12 1.87; Ru -1.39 1.33 -0.98; Ru 0.97 -2.12 -0.16; N 0.06 -1.84 1.59; N -0.27 2.50 0.24; Ru -1.64 -2.03 0.70; W 0.77 0.76 -2.54; W -1.26 1.69 2.01; W 1.40 2.55 1.32; Ru -3.14 0.05 0.62; Ru 3.12 -0.38 -1.10; W -1.56 -0.89 -3.07"}, "moving_most_across_the_top": "the guest", "at_the_end": {"neighbours": {"N": {"count": 1, "shortest_Å": 1.66, "mean_Å": 1.66}, "Ru": {"count": 6, "shortest_Å": 2.28, "mean_Å": 2.4}, "W": {"count": 2, "shortest_Å": 2.56, "mean_Å": 2.65}}, "charge_e": null, "moment_μB": 0.0}, "jump_Å": 3.69, "neighbours_left_behind": 6, "other_atoms_that_moved_over_1_Å": ["Ru 1.1"], "band": [[0.0, 0.0], [0.1, 0.11], [0.5, 0.41], [0.9, 0.88], [1.7, 1.42], [2.5, 0.83], [2.6, 0.68], [3.0, 0.76], [3.5, 0.59], [3.7, 0.44], [3.7, 0.31]], "other_bands'_tops_eV": ["1.42", "1.60", "1.83", "1.35 (to no well)", "1.58 (unfinished)"], "moved_with_spin": false, "rise_in_the_cell's_pressure_from_start_to_top_GPa": 1.43}}, {"cell": 2, "solution_energy_eV": {"r²SCAN": -0.55, "PBEsol": -0.63, "RPBE": -0.48}, "barrier_eV": {"r²SCAN": 1.2, "PBEsol": 1.24, "RPBE": 1.14}, "top_over_the_element_eV": {"r²SCAN": 0.65, "PBEsol": 0.61, "RPBE": 0.65}, "end_over_start_eV": {"r²SCAN": 1.1, "PBEsol": 1.15, "RPBE": 1.01}, "log10_of_the_hop's_rate_per_s": {"100 °C": {"r²SCAN": -3.3, "PBEsol": -3.9, "RPBE": -2.5, "spread": 1.4}, "400 °C": {"r²SCAN": 4.2, "PBEsol": 3.9, "RPBE": 4.6, "spread": 0.7}}, "in_r²SCAN": {"start's_distance_from_the_void_Å": 0.6, "at_the_start": {"neighbours": {"N": {"count": 1, "shortest_Å": 1.59, "mean_Å": 1.59}, "Ru": {"count": 5, "shortest_Å": 2.21, "mean_Å": 2.35}, "W": {"count": 2, "shortest_Å": 2.65, "mean_Å": 2.82}}, "charge_e": null, "moment_μB": 0.0, "atoms_near": "N -1.15 1.06 0.30; Ru 1.74 -1.02 -0.91; Ru 0.95 -1.04 1.79; Ru 0.57 1.86 1.36; Ru 0.70 1.92 -1.25; Ru -0.87 -2.25 -0.51; N -0.85 -1.92 1.54; W -1.53 0.01 2.16; N -0.34 0.78 -2.58; N -2.44 -0.64 -1.23; W -2.03 1.59 -1.50; Ru 2.86 0.55 0.97; W -1.44 -0.89 -2.89"}, "host_atoms_displaced_over_1_Å_at_the_start": {}, "rise_in_the_cell's_pressure_on_insertion_GPa": 0.77, "estimated_change_at_a_relaxed_volume_eV": {"solution_energy": -0.01, "barrier": -0.03}, "at_the_top": {"neighbours": {"Ru": {"count": 6, "shortest_Å": 2.1, "mean_Å": 2.29}, "W": {"count": 2, "shortest_Å": 2.77, "mean_Å": 2.8}}, "charge_e": null, "moment_μB": 0.0, "atoms_near": "Ru 1.13 1.76 -0.23; Ru 0.42 -2.06 -0.16; Ru -2.19 -0.25 0.07; Ru -0.29 1.10 2.11; Ru -0.69 -0.50 -2.30; Ru 1.93 -0.31 1.50; W -0.78 -1.57 2.15; W 2.59 -0.52 -0.99; N -2.02 0.07 2.10; N 1.87 0.98 -2.09; N 1.15 -1.73 2.72; Ru -1.98 -2.93 0.07; N 2.31 -2.61 -0.63; W 0.41 2.26 -2.70"}, "moving_most_across_the_top": "the guest", "at_the_end": {"neighbours": {"Ru": {"count": 6, "shortest_Å": 2.13, "mean_Å": 2.26}, "W": {"count": 2, "shortest_Å": 2.64, "mean_Å": 2.82}}, "charge_e": null, "moment_μB": 0.0}, "jump_Å": 2.33, "neighbours_left_behind": 5, "other_atoms_that_moved_over_1_Å": [], "band": [[0.0, 0.0], [0.2, 0.09], [0.7, 0.42], [1.2, 0.87], [1.4, 0.93], [1.6, 0.75], [1.8, 1.03], [2.0, 1.09], [2.3, 1.12], [2.4, 1.24], [2.3, 1.16]], "other_bands'_tops_eV": ["1.26", "1.09 (to no well)", "1.13 (to no well)", "1.50 (unfinished)", "1.54 (unfinished)", "1.58 (unfinished)"], "moved_with_spin": false, "rise_in_the_cell's_pressure_from_start_to_top_GPa": 0.69}}, {"cell": 3, "solution_energy_eV": {"r²SCAN": -0.64, "PBEsol": -0.77, "RPBE": -0.42}, "barrier_eV": {"PBEsol": 0.75, "RPBE": 0.63}, "top_over_the_element_eV": {"PBEsol": -0.02, "RPBE": 0.21}, "end_over_start_eV": {"PBEsol": 0.52, "RPBE": 0.34}, "log10_of_the_hop's_rate_per_s": {"100 °C": {"r²SCAN": 0.8, "PBEsol": 2.8, "RPBE": 4.4, "spread": 3.6}, "400 °C": {"r²SCAN": 6.4, "PBEsol": 7.5, "RPBE": 8.4, "spread": 2.0}}, "host_settled_in_another_run_by_eV": {"r²SCAN": 0.34}, "in_r²SCAN": {"start's_distance_from_the_void_Å": 1.1, "at_the_start": {"neighbours": {"N": {"count": 3, "shortest_Å": 1.66, "mean_Å": 1.71}, "Ru": {"count": 3, "shortest_Å": 2.37, "mean_Å": 2.6}, "W": {"count": 2, "shortest_Å": 2.58, "mean_Å": 2.78}}, "charge_e": null, "moment_μB": 0.0, "atoms_near": "N 1.18 0.18 1.15; N -0.25 0.96 -1.41; N -1.57 -0.74 0.32; Ru -2.04 1.20 0.01; N 1.68 -1.12 -1.28; W 1.90 -1.63 0.62; Ru -0.57 -2.55 0.43; Ru 1.83 1.65 -1.30; W 0.76 -0.24 -2.88; Ru 0.80 -0.97 2.86; N -1.06 2.48 1.58; Ru -2.83 -1.23 -1.12; N 1.39 2.98 0.30; W 2.71 1.55 1.26; N -1.17 -0.71 3.13; W -1.96 0.97 -2.63; W -1.15 1.25 3.08; Ru -3.11 -0.72 1.56; Ru 0.85 -2.87 -1.93"}, "host_atoms_displaced_over_1_Å_at_the_start": {"N": 2}, "rise_in_the_cell's_pressure_on_insertion_GPa": -0.55, "estimated_change_at_a_relaxed_volume_eV": {"solution_energy": 0.01, "barrier": -0.01}, "at_the_top": {"neighbours": {"N": {"count": 3, "shortest_Å": 1.71, "mean_Å": 1.82}, "Ru": {"count": 1, "shortest_Å": 2.36, "mean_Å": 2.36}, "W": {"count": 4, "shortest_Å": 2.42, "mean_Å": 2.52}}, "charge_e": null, "moment_μB": 0.0, "atoms_near": "N -1.61 -0.27 -0.51; N 1.63 0.27 0.52; N 0.75 -0.04 -1.88; N -0.39 1.81 1.28; Ru 0.78 -1.19 1.88; W 0.95 2.23 -0.09; W -0.96 1.00 -1.99; W -1.78 -1.54 1.03; W 2.17 -1.25 -0.91; N 0.79 -2.62 -0.80; W -1.16 0.87 2.82; W -3.09 1.05 0.38; W 2.39 0.95 2.26"}, "moving_most_across_the_top": "the guest", "at_the_end": {"neighbours": {"N": {"count": 3, "shortest_Å": 1.7, "mean_Å": 1.72}, "Ru": {"count": 1, "shortest_Å": 2.32, "mean_Å": 2.32}, "W": {"count": 5, "shortest_Å": 2.4, "mean_Å": 2.6}}, "charge_e": null, "moment_μB": 0.0}, "jump_Å": 4.02, "neighbours_left_behind": 8, "other_atoms_that_moved_over_1_Å": [], "band": [[0.0, 0.0], [0.4, 0.28], [1.2, 0.4], [1.6, 0.35], [2.0, 0.35], [2.2, 0.6], [2.7, 0.68], [3.1, 0.88], [3.5, 0.88], [4.0, 0.56]], "other_bands'_tops_eV": ["1.01", "1.01", "0.95 (to no well)", "1.01 (unfinished)", "2.32 (unfinished)"], "moved_with_spin": false, "rise_in_the_cell's_pressure_from_start_to_top_GPa": 0.68}}, {"cell": 3, "solution_energy_eV": {"r²SCAN": -1.16, "PBEsol": -1.37, "RPBE": -0.98}, "barrier_eV": {"r²SCAN": 0.98, "PBEsol": 1.0, "RPBE": 0.97}, "top_over_the_element_eV": {"r²SCAN": -0.18, "PBEsol": -0.37, "RPBE": -0.01}, "end_over_start_eV": {"r²SCAN": 0.92, "PBEsol": 0.95, "RPBE": 0.93}, "log10_of_the_hop's_rate_per_s": {"100 °C": {"r²SCAN": -0.4, "PBEsol": -0.7, "RPBE": -0.1, "spread": 0.6}, "400 °C": {"r²SCAN": 5.8, "PBEsol": 5.6, "RPBE": 5.9, "spread": 0.3}}, "host_settled_in_another_run_by_eV": {"r²SCAN": 0.37}, "in_r²SCAN": {"start's_distance_from_the_void_Å": 0.3, "at_the_start": {"neighbours": {"N": {"count": 2, "shortest_Å": 1.63, "mean_Å": 1.69}, "Ru": {"count": 6, "shortest_Å": 2.24, "mean_Å": 2.54}, "W": {"count": 2, "shortest_Å": 2.61, "mean_Å": 2.62}}, "charge_e": null, "moment_μB": 0.0, "atoms_near": "N -0.12 -0.93 1.32; N -1.28 1.19 0.00; Ru -0.26 1.33 -1.78; Ru 0.20 -1.48 -1.99; Ru 1.75 -0.16 1.82; Ru 1.67 2.00 -0.14; W 0.81 -2.45 0.40; W -2.17 0.05 1.46; Ru -0.06 1.90 1.87; Ru 2.47 -0.45 -1.07; N -2.80 -1.27 0.10; N -0.03 0.07 -3.30; Ru -0.28 -0.31 3.29; W -1.77 -2.83 -0.84; N 1.96 1.93 -2.12"}, "host_atoms_displaced_over_1_Å_at_the_start": {"N": 3}, "rise_in_the_cell's_pressure_on_insertion_GPa": -0.42, "estimated_change_at_a_relaxed_volume_eV": {"solution_energy": 0.01, "barrier": -0.01}, "at_the_top": {"neighbours": {"N": {"count": 2, "shortest_Å": 1.68, "mean_Å": 1.69}, "Ru": {"count": 2, "shortest_Å": 2.31, "mean_Å": 2.36}, "W": {"count": 4, "shortest_Å": 2.42, "mean_Å": 2.68}}, "charge_e": null, "moment_μB": 0.0, "atoms_near": "N 0.21 1.50 0.73; N -1.16 -0.93 0.83; N -1.48 0.75 -1.43; Ru 1.36 1.59 -0.97; Ru 1.64 -1.23 -1.25; W -0.54 0.40 2.32; N -0.32 -1.58 -1.89; N 1.40 -0.60 2.10; W -0.26 -2.63 -0.12; W -1.07 2.52 -0.50; W -2.30 -1.15 -1.26; N 1.46 0.36 -2.56; W -0.51 0.24 -3.20; W 2.28 -2.05 1.13; Ru -3.30 -0.66 0.99; N 0.52 -3.02 1.81"}, "moving_most_across_the_top": "the guest", "at_the_end": {"neighbours": {"N": {"count": 3, "shortest_Å": 1.69, "mean_Å": 1.73}, "Ru": {"count": 2, "shortest_Å": 2.33, "mean_Å": 2.46}, "W": {"count": 4, "shortest_Å": 2.48, "mean_Å": 2.62}}, "charge_e": null, "moment_μB": 0.0}, "jump_Å": 2.01, "neighbours_left_behind": 6, "other_atoms_that_moved_over_1_Å": [], "band": [[0.0, 0.0], [0.3, 0.09], [0.7, 0.27], [1.1, 0.4], [1.4, 0.76], [1.7, 1.01], [2.0, 0.94]], "other_bands'_tops_eV": ["1.01", "1.01", "1.42", "1.31 (unfinished)", "1.65 (unfinished)"], "moved_with_spin": false, "rise_in_the_cell's_pressure_from_start_to_top_GPa": 0.23}}], "run_times": ["a search for paths on the learned potential PET-MAD-S 1.6 (109 atoms): 2,159 s on 16 vCPUs (Intel Xeon).", "r²SCAN relaxations and elastic bands in our DFT code, for a guest in a void, 18 runs (109 atoms): 38 to 136 s each on one H100.", "searches for saddles and their ends with a learned potential, and not DFT, 8 runs (109 atoms): 75 to 128 s each on one shared H100.", "searches for lower electronic states, and single points in r²SCAN, PBEsol and RPBE, in our DFT code, 8 runs (108 to 109 atoms): 50 to 135 s each on one H100.", "a search for paths on the learned potential PET-MAD-S 1.6, 4 runs (109 atoms): 1,437 to 1,777 s each on 4 vCPUs (AMD EPYC).", "r²SCAN relaxation of an element's crystal in our DFT code (2 atoms): 7 s on 8 vCPUs (AMD EPYC).", "PBEsol relaxation of an element's crystal in our DFT code (2 atoms): 6 s on 8 vCPUs (AMD EPYC).", "RPBE relaxation of an element's crystal in our DFT code (2 atoms): 6 s on 8 vCPUs (AMD EPYC).", "searches for lower electronic states, and single points in r²SCAN, PBEsol and RPBE, in our DFT code, 2 runs (108 atoms): 39 to 40 s each on one H200."]}